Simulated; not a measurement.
{"formula": "Al(OH)3", "space_group": "P2_12_12_1", "property": "relaxed structure and formation energy", "method": {"name": "r²SCAN", "program": "dft", "known_error": "On oxides and halides in our tests, it missed measured formation enthalpies by 0.07 eV per atom and volumes by 1% on average. Its competing phases and elements may have used one too. Put on one zero, their energies agreed within 0.13 meV per atom in nine of ten, but about one magnetic run in fifty ended in another state."}, "notes": ["A learned potential took the relaxation's first steps, and DFT finished it. No distortion of lower symmetry was looked for, except any that an order of spins or orbitals brings, so the crystal may be unstable against one.", "The hull is built from a list of measured and predicted phases of these elements, in the same method. Most of those were relaxed by a learned potential and then loosely by DFT, which in a few left the potential's cell as it was.", "The formation energy leaves out zero-point energy, which matters with so much hydrogen.", "A label such as O1 counts that element's sites, in the structure's order.", "The formation energy is relative to fcc Al, O₂ molecules and H₂ molecules.", "The gap in r²SCAN is typically 20 to 30% too narrow, by our tests."], "values": {"formation_energy_eV_per_atom": -1.881, "energy_above_hull_meV_per_atom": 0, "cohesive_energy_eV_per_atom": 4.61, "band_gap_eV": 6.7, "gap_is_direct": false, "least_direct_gap_eV": 6.74, "density_g_per_cm3": 2.77, "volume_Å3_per_atom": 6.69, "magnetic_order": "none", "dimensions_of_bonding": 3, "is_polar": false, "nearest_neighbours_Å": {"O–H": 0.97, "Al–O": 1.89}, "neighbours": {"Al": "6 O at 1.89 to 1.95 Å [AlO₆ octahedron]", "O1, O2 and O3": "1 H at 0.97 to 0.99 Å and 2 Al at 1.89 to 1.95 Å (Al–O–Al 139 to 143°)", "H1 and H2": "1 O at 0.97 to 0.99 Å, facing 1 O at 1.77 to 1.93 Å (O–H···O 174 to 175°)", "H3": "1 O at 0.99 Å, facing 1 O at 1.72 Å (O–H···O 174°)"}, "shortest_distances_of_other_pairs_Å": {"Al–Al": 3.6}, "lowest_mixture_of_other_formulas": [{"formula": "AlO(OH)", "space_group": "Pnma", "share_of_atoms": 0.571, "formation_energy_eV_per_atom": -2.498, "structure_is_from": "the Materials Project"}, {"formula": "H2O", "space_group": "Cmc2_1", "share_of_atoms": 0.429, "formation_energy_eV_per_atom": -1.045, "structure_is_from": "the Materials Project"}], "energy_above_that_mixture_meV_per_atom": -6}, "measured": ["Measured on Al(OH)3 (P21/c): cohesive energy 716.42 kcal/mol (enthalpy of atomisation at 298.15 K).", "Measured on Al(OH)3 (bayerite, P21/c): density 2.53 g/cm³ (298 K).", "Measured on Al(OH)3 (phase not stated): density 2420 kg/m³ (298 K).", "Measured on Al(OH)3 (gibbsite, P21/c): density 2.4 g/cm³ (specific gravity).", "Measured on Al(OH)3 (gibbsite, P21/c): formation enthalpy -1.9149 eV/atom (298 K, oxide melt solution calorimetry).", "Measured on Al(OH)3 (gibbsite): formation enthalpy -1293.2 kJ/mol (298 K, average of literature values, HF solution calorimetry).", "Measured on Al(OH)3 (gibbsite, P21/c): formation enthalpy -1282 kJ/mol, or -1.898 eV/atom (298.15 K).", "Measured on AlH3O3 (P21/c): volume 7.54 Å³/atom (diffraction).", "Measured on AlH3O3 (P21/c): volume 7.39 Å³/atom (diffraction).", "Measured on AlH3O3 (P21/c): volume 7.64 Å³/atom (diffraction)."], "structure": {"cell": {"a": 5.055, "b": 5.12, "c": 7.238}, "sites": [["Al", "4a", 0.2477, -0.0002, 0.4995], ["O", "4a", 0.07, 0.3163, 0.4373], ["O", "4a", 0.0826, 0.3194, 0.0569], ["O", "4a", 0.1352, 0.0357, 0.75], ["H", "4a", 0.0362, 0.1987, 0.7531], ["H", "4a", 0.0779, 0.3294, 0.3017], ["H", "4a", 0.2112, 0.4556, 0.0222]], "relaxed_in": "r²SCAN", "before_relaxation": {"source": "a calculated one from the Materials Project", "space_group": "P2_12_12_1", "cell": {"a": 5.078, "b": 5.136, "c": 7.251}, "sites": [["Al", "4a", 0.2478, 0, 0.4997], ["O", "4a", 0.0739, 0.32, 0.433], ["O", "4a", 0.0876, 0.3237, 0.0604], ["O", "4a", 0.1293, 0.038, 0.7501], ["H", "4a", 0.0296, 0.2049, 0.753], ["H", "4a", 0.0819, 0.3328, 0.2951], ["H", "4a", 0.2161, 0.461, 0.0207]]}}, "notes_on_the_results": {"notes": ["Through its 6 O, Al shares corners with 6 Al (Al–O–Al 139 to 143°).", "Another structure of this formula, a measured one (COD 1200016) in space group P2_1/c, lies 4 meV per atom above the crystal, which counts as a tie, and its volume is about 12% larger.", "The relaxed crystal is itself among the listed phases, one from the Materials Project, and the Materials Project or the COD lists a sample in its space group.", "No moments survive from a start with parallel spins.", "The band gap is indirect, from a point near k = (0, 0.23, 0) to Γ. At their nearest, the two edges' k-points lie 0.28 Å⁻¹ apart. The least direct gap lies at Γ. Here k is in the reciprocal axes of the conventional cell."]}, "run_times": {"relaxation_and_ground_state": ["The learned potential PET-MAD, first guess at the structure, which DFT may not use (28 atoms): 15 s on 4 vCPUs (AMD EPYC).", "r²SCAN single point (28 atoms, 72 k-points, spin-polarised): 25 s on 4 vCPUs (Intel Xeon).", "r²SCAN single point (28 atoms, 192 k-points): 8 s on 16 vCPUs (AMD EPYC).", "r²SCAN relaxation (28 atoms, 72 k-points, 5 steps): 6 s on 16 vCPUs (AMD EPYC).", "r²SCAN single point with band energies (28 atoms, 72 k-points, bands at 90 k-points): 7 s on 16 vCPUs (AMD EPYC).", "r²SCAN single point with band energies (28 atoms, 72 k-points, bands at 23 k-points): 14 s on 4 vCPUs (Intel Xeon).", "Together these used 9.2 vCPU-minutes."]}}